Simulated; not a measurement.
{"formula": "Sr2Ga3Ge4", "space_group": "Cmce", "property": "electric field gradients and quadrupole couplings", "method": {"name": "r²SCAN", "program": "dft", "known_error": "In our tests on 74 crystals, 83 quadrupole couplings of various elements lay typically 10% from the measured ones, and within 25% four times in five, though small ones can be far off."}, "notes": ["The gradients are for atoms at rest. Vzz is the tensor's principal value of largest size. A coupling is the size of eQVzz/h, for the isotope's tabulated quadrupole moment Q (Stone, IAEA, INDC(NDS)-0833, 2021). A site's number counts its element's sites in the structure's order."], "caution": "Some of these results are doubtful; see the notes after them.", "structure": {"cell": {"a": 6.162, "b": 15.57, "c": 8.086}, "sites": [["Sr", "8f", 0, 0.1128, 0.415], ["Ga", "4a", 0, 0, 0], ["Ga", "8e", 0.25, 0.282, 0.25], ["Ge", "8e", 0.25, 0.4449, 0.25], ["Ge", "8f", 0, 0.189, 0.0483]], "relaxed_in": "r²SCAN", "starting_structure": "a calculated one from the Alexandria database"}, "values": {"sites": {"Sr": {"Vzz_1e21_V_per_m2": -1.51, "asymmetry": 0.01, "isotope": "87Sr", "quadrupole_coupling_size_MHz": 11.1, "highest_NQR_line_MHz": 1.86}, "Ga1": {"Vzz_1e21_V_per_m2": 5.32, "asymmetry": 0.3, "Vzz_axis": "at 88° to its shortest bond (to Ge)", "isotope": "69Ga", "quadrupole_coupling_size_MHz": 22.0, "highest_NQR_line_MHz": 11.2}, "Ga2": {"Vzz_1e21_V_per_m2": -6.63, "asymmetry": 0.89, "Vzz_axis": "along b (towards a neighbouring Ge)", "isotope": "69Ga", "quadrupole_coupling_size_MHz": 27.4, "highest_NQR_line_MHz": 15.4}, "Ge1": {"Vzz_1e21_V_per_m2": 11.8, "asymmetry": 0.3, "isotope": "73Ge", "quadrupole_coupling_size_MHz": 55.8, "highest_NQR_line_MHz": 9.23}, "Ge2": {"Vzz_1e21_V_per_m2": -6.75, "asymmetry": 0.68, "isotope": "73Ge", "quadrupole_coupling_size_MHz": 32.0, "highest_NQR_line_MHz": 5.13}}}, "ground_state": {"method": "r²SCAN", "program": "dft", "energy_above_hull_meV_per_atom": 136, "magnetic_order": "none"}, "notes_on_the_results": {"notes": ["By Löwdin's projections, Ga1's p orbital along the axis of Vzz holds 0.60 electrons, and the two across it 0.67 each on average; Ga2's p orbital along the axis of Vzz holds 0.73 electrons, and the two across it 0.61 each on average. These counts move charge from anions to cations, so they compare only between sites with like neighbours, and to about 0.03 electron. In our tests an imbalance of under 0.2 electron followed the gradient poorly.", "At Sr, Ge1 and Ge2, a coarser mesh of k-points may change the gradient by up to a quarter, or by 0.04 × 10²¹ V/m² where it is small.", "Where the asymmetry is near 1, Vzz's sign and axis say little."]}, "run_times": {"this_property": ["r²SCAN single point with electric field gradients, 2 runs (18 atoms): 19 s (240 k-points) and 37 s (480 k-points) on 16 vCPUs (Intel Xeon).", "r²SCAN single point (18 atoms, 240 k-points): 28 s on 16 vCPUs (Intel Xeon).", "Together these used 22 vCPU-minutes."]}}